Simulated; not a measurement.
{"formula": "Sc3ZrN3", "space_group": "I-43m", "property": "plasma frequency and Fermi velocity", "method": {"name": "r²SCAN", "program": "The DFT code and BoltzTraP2 26.3.1", "known_error": "In our tests on 28 metals, its plasma frequencies missed the measured ones by 13% in the median and were mostly too high, most of all in the magnets Fe and FeSn, at 1.7 and 2.6 times the measured."}, "notes": ["BoltzTraP2 interpolated the bands from 72 irreducible k-points. The sums over the Fermi surface are at 300 K, without spin–orbit coupling. The plasma frequency is Drude's, unscreened. All electrons are taken to have one mean free path λ, which isn't calculated. Correlations that make electrons heavier are left out."], "values": {"plasma_frequency_eV": 2.02, "rms_fermi_velocity_1e5_m_per_s": 2.52, "resistivity_times_mean_free_path_1e-16_ohm_m2": 32.6}, "structure": {"cell": {"a": 9.076}, "sites": [["Sc", "24g", 0.1254, 0.1254, 0.3859], ["Zr", "8c", 0.3688, 0.3688, 0.3688], ["N", "24g", 0.1253, 0.1253, 0.6272]], "relaxed_in": "r²SCAN", "starting_structure": "a calculated one from the Alexandria database"}, "ground_state": {"method": "r²SCAN", "program": "dft", "energy_above_hull_meV_per_atom": 51, "magnetic_order": "none"}, "notes_on_the_results": {"notes": ["On their own k-mesh, these sums have 0.33 states per eV and atom at the Fermi level."]}, "run_times": {"this_property": ["r²SCAN single point with band energies, 5 runs (28 atoms, 5×5×5 k-mesh): from 21 s (bands at 16 k-points) to 1.9 min (bands at 320 k-points) on 16 vCPUs (AMD EPYC), summing to 4.8 min.", "BoltzTraP2, band interpolation and Boltzmann transport, 3 runs (28 atoms, 9 bands): from 3 s (16 irreducible k-points) to 3 s (72 irreducible k-points) on 4 vCPUs (Intel Xeon), summing to 9 s.", "Together these used 77 vCPU-minutes."]}}